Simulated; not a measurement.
{"formula": "LaPt2CuZn", "space_group": "I-4m2", "property": "electric field gradients and quadrupole couplings", "method": {"name": "r²SCAN", "program": "dft", "known_error": "These runs use's own PAW data, which differ from the ground state's."}, "notes": ["The gradients are for atoms at rest. Vzz is the tensor's principal value of largest size. A coupling is the size of eQVzz/h, for the isotope's tabulated quadrupole moment Q (Stone, IAEA, INDC(NDS)-0833, 2021).", "Spin–orbit coupling is left out, which can move the gradients at and beside Pt. In our tests it moved some heavy elements' by next to nothing, and Bi's in Bi₂Se₃ by over half.", "We haven't compared a gradient at Pt with measurement, so the known error doesn't cover it."], "caution": "Some of these results are doubtful; see the notes after them.", "values": {"sites": {"La": {"Vzz_1e21_V_per_m2": 9.35, "asymmetry": 0.0, "isotope": "139La", "quadrupole_coupling_size_MHz": 46.6, "highest_NQR_line_MHz": 9.98}, "Pt": {"Vzz_1e21_V_per_m2": -23.6, "asymmetry": 0.14, "Vzz_axis": "along c (towards a neighbouring Pt)"}, "Cu": {"Vzz_1e21_V_per_m2": -0.34, "asymmetry": 0.0, "isotope": "63Cu", "quadrupole_coupling_size_MHz": 1.82, "highest_NQR_line_MHz": 0.911}, "Zn": {"Vzz_1e21_V_per_m2": 0.59, "asymmetry": 0.0, "isotope": "67Zn", "quadrupole_coupling_size_MHz": 1.74, "highest_NQR_line_MHz": 0.521}}}, "structure": {"cell": {"a": 4.025, "c": 11.692}, "sites": [["La", "2a", 0, 0, 0], ["Pt", "4e", 0, 0, 0.3855], ["Cu", "2c", 0, 0.5, 0.25], ["Zn", "2d", 0, 0.5, 0.75]], "relaxed_in": "r²SCAN", "starting_structure": "a calculated one from the Alexandria database"}, "ground_state": {"method": "r²SCAN", "program": "dft", "energy_above_hull_meV_per_atom": 56, "magnetic_order": "none"}, "notes_on_the_results": {"notes": ["By Löwdin's projections in the DFT code, Pt's d orbitals hold 9.19 electrons, and dxy + dx²−y² − (dxz + dyz)/2 − dz² is +0.04, with z along the axis of Vzz. These counts move charge from anions to cations, so they compare only between sites with like neighbours, and to about 0.03 electron. A positive imbalance makes Vzz more positive, but uneven p orbitals, which aren't counted, often outweigh it.", "The gradient at Pt is what is left of large parts that cancel.", "At La, Cu and Zn, a coarser mesh of k-points may change the gradient by up to a quarter, or by 0.04 × 10²¹ V/m² where it is small."]}, "run_times": {"this_property": ["r²SCAN single point with electric field gradients (5 atoms, 4,000 k-points): 87 s on 4 vCPUs (Intel Xeon).", "r²SCAN single point with electric field gradients on a coarser k-mesh as a check (5 atoms, 1,944 k-points): 62 s on 4 vCPUs (Intel Xeon).", "r²SCAN single point (5 atoms, 864 k-points): 23 s on 4 vCPUs (AMD EPYC).", "Together these used 11 vCPU-minutes."]}}